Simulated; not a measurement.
{"formula": "Cu3Ag5", "space_group": "P4mm", "property": "plasma frequency and Fermi velocity", "method": {"name": "r²SCAN", "program": "The DFT code and BoltzTraP2 26.3.1", "known_error": "In our tests on 28 metals, its plasma frequencies missed the measured ones by 13% in the median and were mostly too high, most of all in the magnets Fe and FeSn, at 1.7 and 2.6 times the measured."}, "notes": ["BoltzTraP2 interpolated the bands from 2760 irreducible k-points. The sums over the Fermi surface are at 300 K, without spin–orbit coupling. The plasma frequency is Drude's, unscreened. All electrons are taken to have one mean free path λ, which isn't calculated. Correlations that make electrons heavier are left out."], "structure": {"cell": {"a": 2.86, "c": 14.781}, "sites": [["Cu", "1a", 0, 0, 0], ["Cu", "1a", 0, 0, 0.4763], ["Cu", "1b", 0.5, 0.5, 0.0943], ["Ag", "1a", 0, 0, 0.2144], ["Ag", "1a", 0, 0, 0.738], ["Ag", "1b", 0.5, 0.5, 0.3567], ["Ag", "1b", 0.5, 0.5, 0.5958], ["Ag", "1b", 0.5, 0.5, 0.88]], "relaxed_in": "r²SCAN", "starting_structure": "a calculated one from the Open Quantum Materials Database"}, "values": {"plasma_frequency_eV": 8.33, "rms_fermi_velocity_1e5_m_per_s": 12.3, "resistivity_times_mean_free_path_1e-16_ohm_m2": 8.91, "lowest_plasma_frequency_eV": 8.08, "highest_plasma_frequency_eV": 8.45, "resistivity_times_mean_free_path_along_best_axis_1e-16_ohm_m2": 8.43, "resistivity_times_mean_free_path_along_worst_axis_1e-16_ohm_m2": 10.1}, "ground_state": {"method": "r²SCAN", "program": "dft", "energy_above_hull_meV_per_atom": 71, "magnetic_order": "none"}, "notes_on_the_results": {"notes": ["The plasma frequency is 8.45 eV in the ab plane and 8.08 along c, with a root mean square of 8.33. On their own k-mesh, these sums have 0.27 states per eV and atom at the Fermi level.", "The resistivity times λ is 8.43 × 10⁻¹⁶ Ω m² in the ab plane and 10.1 along c, with a harmonic mean of 8.91.", "The remaining notes are on the crystal's structure and ground state.", "Another structure of this formula, one from OQMD in space group P4/mmm, lies 25 meV per atom below the crystal."]}, "run_times": {"this_property": ["r²SCAN single point with band energies, 2 runs (8 atoms, 392 k-points): 16 s (bands at 77 k-points) and 24 s (bands at 180 k-points) on 4 vCPUs (AMD EPYC).", "r²SCAN single point with band energies, 10 runs (8 atoms, 392 k-points): from 12 s to 52 s (both of those: bands at 320 k-points) on 16 vCPUs, summing to 4.9 min.", "BoltzTraP2, band interpolation and Boltzmann transport, 5 runs (8 atoms, 8 bands): from 11 s (429 irreducible k-points) to 71 s (2,760 irreducible k-points) on 4 vCPUs, summing to 2.2 min.", "Together these used 90 vCPU-minutes."]}}